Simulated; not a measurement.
{"material": "amorphous SiO₂/largely crystalline HfO₂ with an oxide layer of 75% Sc and 25% Ag", "family": "dipole layers between amorphous silica and largely crystalline hafnia", "design": {"dopant": "Sc", "codopant": "Ag", "share": 25}, "added_cations_1e14_per_cm2": {"Ag": 1.81, "Sc": 5.44}, "method": "Learned potentials made this structure. NEP89 quenched the two films, and PET-MAD relaxed them, and then, with every mass set to 25 u, melted the middle of the stack at 5000 K, held it at 3200 K for 4.5 ps, cooled it to 1400 K in 9 ps and then to 100 K, and relaxed it. r²SCAN at 500 eV (PAW, Γ point, dipole correction) then relaxed it for up to 12 steps, towards 0.12 eV/Å. Atoms tagged 0 stayed where the potentials put them, and those tagged 2 moved as one body. The undoped stacks' and crystalline oxides' values were calculated beforehand in the DFT code, with the same PAW files. A threshold shift is the vacuum step of a blank, which is the same stack with a layer of HfO₂, less this stack's.", "check_against_measurements": "This method missed its check: for six elements, differences between mean shifts were 0.32 V off, where 0.25 was allowed and predicting no change gives 0.44. That supports a large change's direction, and not its size. The other quantities are unchecked. No measured shift was compared for Ag. Measured with Sc alone, in other stacks: −0.05 V for a whole film of its oxide, with fixed charge taken out (Adachi et al., ECS Transactions 11(4), 157, 2007).", "limits": "There is no silicon channel, gate metal or fixed charge, and the layer was put at the interface by hand. The potentials have no explicit long-range electrostatics. PET-MAD's energies favour large dipoles more than r²SCAN's do, so it probably exaggerates differences between layers. The slab's free faces can set its gap. The melt's height is fixed by an assumed volume for each oxide, which the added thickness mostly repeats.", "note": "This is one small glass. Its step scatters from glass to glass by 0.6 to 1.2 V, depending on the layer, so only the mean of many is a prediction. A state's shares are as the DFT code divides it among the atoms, and another division would give other shares.", "zero_of_the_shifts": "The blank only adds HfO₂ to HfO₂, which should shift nothing, yet its vacuum step lies 0.26 ± 0.05 V from that of the stack with no layer, for an unknown cause. So the zero of these shifts is unsure by about that much, and those from the blank were mostly more negative than the measured ones.", "threshold_shift_of_all_cells_V": {"mean": -0.388, "standard_error": 0.074, "cells": 125, "mean_from_the_stack_with_no_layer": -0.122}, "r2SCAN": {"vacuum_step_hafnia_less_silica_eV": -1.15, "slab_gap_eV": 2.943, "highest_filled_state_shares": {"O": 0.36, "Si": 0.0, "Hf": 0.02, "Sc": 0.02, "Ag": 0.6}, "lowest_empty_state_shares": {"O": 0.24, "Si": 0.01, "Hf": 0.06, "Sc": 0.68, "Ag": 0.01}, "threshold_shift_V": -0.265, "largest_force_left_eV_per_angstrom": 0.115, "dopants": {"Ag": {"effective_coordination_number": 2.62, "oxygen_bond_angstrom": 2.216, "share_of_its_oxygens_on_Si": 0.0, "share_of_its_oxygens_on_Hf": 1.0}, "Sc": {"effective_coordination_number": 4.56, "oxygen_bond_angstrom": 2.065, "share_of_its_oxygens_on_Si": 0.5, "share_of_its_oxygens_on_Hf": 0.59}}, "Si_O_Si_bridges": 41, "oxygens_on_one_Si": 14, "O_O_bonds": 0}, "structure_from_the_learned_potentials": {"cell_angstrom": [10.5, 10.5, 28.0], "elements": "O O O O O Si Si O Si Si Si O Si Si O O O Si O Si Si O O Si Si Si O O O O O Si O O O O O O O O Si O O O Si O O O O O O O O Si O O O Si Si O Si Si Si O Si O Si O O O O O Hf O O O Hf O Hf O O O O O O O Hf O O O Hf Hf O O O O Hf O O O O O O Hf Hf O Hf O Hf O O Hf O O Hf Hf O O Hf O Hf O Hf O Hf O Hf O O Hf O Hf O O Hf O O O O O O O Hf Hf O Sc Sc Ag O Sc O O O O Sc Sc O Sc O O O Ag", "tags": "101011000000111100101101001100010011001110100001010111001011010010110110211222221212112212212221212111111112222111222112211211122212121221211211111111111111111111", "positions_angstrom": [[9.73, 7.743, 10.491], [6.463, 9.793, 5.147], [7.126, 4.624, 12.453], [7.145, 3.904, 5.528], [5.054, 6.167, 12.017], [9.461, 0.774, 8.942], [5.062, 9.721, 5.985], [4.737, 3.018, 6.071], [2.286, 0.317, 6.065], [1.471, 7.931, 7.334], [6.609, 5.971, 8.42], [3.157, 4.156, 7.801], [1.418, 9.593, 13.062], [9.124, 7.362, 11.949], [1.314, 8.141, 8.953], [2.264, 5.259, 10.279], [5.326, 6.929, 8.046], [5.747, 4.28, 6.263], [2.813, 5.599, 13.499], [3.699, 2.698, 7.261], [0.462, 8.752, 10.183], [5.03, 5.359, 14.605], [3.79, 0.089, 5.429], [4.33, 6.261, 13.447], [8.681, 3.822, 6.096], [6.807, 9.943, 8.414], [10.3, 10.165, 9.766], [5.306, 9.638, 12.289], [4.597, 8.189, 5.875], [6.177, 4.528, 7.814], [0.676, 4.201, 8.44], [3.928, 1.644, 9.908], [8.748, 3.639, 7.716], [8.982, 10.395, 5.208], [0.758, 8.056, 17.39], [6.616, 5.707, 9.985], [1.889, 9.407, 6.776], [8.011, 6.479, 7.699], [9.866, 2.17, 9.634], [7.837, 0.61, 8.956], [2.162, 4.148, 9.143], [4.516, 2.015, 8.48], [4.296, 7.485, 16.509], [9.978, 0.842, 7.424], [9.97, 1.032, 5.808], [5.452, 10.163, 7.524], [8.366, 7.775, 5.385], [2.643, 2.673, 10.13], [2.732, 6.909, 7.081], [1.336, 8.808, 11.588], [0.962, 0.732, 5.201], [2.801, 2.524, 14.318], [3.602, 0.03, 10.158], [4.394, 9.419, 13.617], [9.45, 2.54, 5.449], [2.49, 1.681, 6.938], [4.335, 4.272, 17.026], [7.912, 9.303, 5.726], [5.135, 10.32, 10.849], [6.14, 9.51, 9.852], [9.066, 6.73, 6.44], [6.592, 5.875, 11.567], [4.341, 6.862, 6.736], [4.889, 5.607, 5.831], [2.415, 1.86, 15.758], [9.337, 5.275, 5.758], [9.708, 3.691, 9.027], [5.227, 1.504, 10.941], [0.046, 7.358, 6.77], [9.961, 5.998, 12.425], [9.196, 4.493, 10.293], [7.828, 9.237, 7.36], [9.605, 9.565, 21.313], [4.182, 5.926, 19.118], [1.948, 3.244, 16.562], [0.218, 0.816, 21.034], [6.936, 7.815, 22.404], [5.785, 2.565, 22.843], [4.346, 2.563, 21.324], [2.977, 9.557, 22.786], [0.658, 0.532, 12.896], [0.533, 6.066, 22.849], [1.263, 8.674, 14.38], [5.786, 6.069, 22.843], [8.932, 7.041, 16.98], [6.249, 0.547, 17.554], [6.937, 4.316, 22.409], [2.976, 6.06, 22.797], [2.867, 9.614, 17.032], [0.218, 4.314, 21.037], [9.602, 2.566, 21.316], [5.473, 6.16, 17.538], [2.94, 0.814, 20.838], [5.465, 4.313, 21.027], [2.977, 2.556, 22.802], [2.993, 10.192, 13.211], [9.604, 6.066, 21.312], [9.343, 2.612, 19.221], [0.533, 2.563, 22.853], [2.311, 5.814, 16.954], [3.891, 2.543, 19.075], [0.452, 6.335, 15.381], [1.12, 0.99, 18.473], [5.584, 2.562, 17.025], [0.196, 5.927, 17.363], [9.494, 6.066, 19.192], [4.944, 9.408, 16.977], [5.467, 7.812, 21.018], [4.348, 6.062, 21.323], [2.943, 7.801, 20.838], [8.224, 2.569, 22.781], [8.131, 7.693, 18.65], [5.047, 9.86, 15.004], [6.81, 4.686, 16.848], [1.685, 7.811, 22.422], [1.684, 4.31, 22.429], [8.193, 4.315, 20.824], [4.298, 9.711, 19.145], [7.165, 4.431, 14.667], [8.193, 0.82, 20.824], [6.934, 0.816, 22.407], [9.473, 4.232, 17.076], [0.154, 2.606, 17.594], [8.224, 9.566, 22.774], [2.968, 4.377, 18.62], [8.688, 3.285, 14.044], [7.95, 0.958, 18.666], [2.941, 4.303, 20.845], [0.534, 9.563, 22.85], [4.35, 9.562, 21.315], [9.376, 8.444, 13.085], [1.686, 0.811, 22.425], [9.184, 1.22, 17.142], [0.221, 7.816, 21.029], [8.077, 4.403, 18.605], [5.785, 9.565, 22.837], [8.225, 6.069, 22.776], [8.99, 9.598, 18.932], [8.195, 7.813, 20.821], [6.4, 8.12, 17.696], [6.903, 6.024, 19.013], [5.463, 0.815, 21.022], [9.421, 7.577, 14.941], [3.046, 0.69, 18.659], [0.781, 3.62, 12.344], [3.053, 4.641, 15.42], [1.401, 5.467, 12.03], [2.093, 8.038, 18.981], [7.96, 6.252, 14.639], [2.263, 7.841, 16.013], [6.863, 2.757, 18.64], [1.046, 1.033, 15.864], [1.008, 4.298, 18.606], [6.196, 2.679, 15.253], [1.847, 2.019, 12.57], [9.179, 4.067, 12.27], [7.534, 7.148, 11.832], [0.029, 10.022, 17.022], [4.041, 7.826, 13.766], [3.738, 1.437, 16.668], [9.278, 9.441, 15.697], [9.049, 1.103, 14.627]]}, "structure_after_r2SCAN": {"cell_angstrom": [10.5, 10.5, 28.0], "elements": "O O O O O Si Si O Si Si Si O Si Si O O O Si O Si Si O O Si Si Si O O O O O Si O O O O O O O O Si O O O Si O O O O O O O O Si O O O Si Si O Si Si Si O Si O Si O O O O O Hf O O O Hf O Hf O O O O O O O Hf O O O Hf Hf O O O O Hf O O O O O O Hf Hf O Hf O Hf O O Hf O O Hf Hf O O Hf O Hf O Hf O Hf O Hf O O Hf O Hf O O Hf O O O O O O O Hf Hf O Sc Sc Ag O Sc O O O O Sc Sc O Sc O O O Ag", "tags": "101011000000111100101101001100010011001110100001010111001011010010110110211222221212112212212221212111111112222111222112211211122212121221211211111111111111111111", "positions_angstrom": [[9.761, 7.818, 10.36], [6.463, 9.793, 5.147], [6.984, 4.95, 12.429], [7.145, 3.904, 5.528], [4.954, 6.593, 11.91], [9.436, 0.838, 8.934], [5.062, 9.721, 5.985], [4.737, 3.018, 6.071], [2.286, 0.317, 6.065], [1.471, 7.931, 7.334], [6.609, 5.971, 8.42], [3.157, 4.156, 7.801], [1.359, 9.944, 12.874], [9.032, 7.588, 11.797], [1.359, 8.185, 8.942], [2.266, 5.348, 10.211], [5.326, 6.929, 8.046], [5.747, 4.28, 6.263], [2.672, 5.948, 13.29], [3.699, 2.698, 7.261], [0.48, 8.851, 10.118], [4.86, 5.798, 14.489], [3.79, 0.089, 5.429], [4.164, 6.658, 13.306], [8.681, 3.822, 6.096], [6.807, 9.943, 8.414], [10.311, 10.248, 9.721], [5.291, 9.733, 12.259], [4.597, 8.189, 5.875], [6.177, 4.528, 7.814], [0.676, 4.201, 8.44], [3.929, 1.674, 9.911], [8.748, 3.639, 7.716], [8.982, 10.395, 5.208], [0.565, 8.51, 17.153], [6.539, 5.719, 9.975], [1.889, 9.407, 6.776], [8.011, 6.479, 7.699], [9.827, 2.229, 9.641], [7.818, 0.64, 8.934], [2.162, 4.196, 9.127], [4.516, 2.015, 8.48], [4.121, 7.976, 16.38], [9.978, 0.842, 7.424], [9.97, 1.032, 5.808], [5.452, 10.163, 7.524], [8.366, 7.775, 5.385], [2.659, 2.734, 10.164], [2.732, 6.909, 7.081], [1.329, 8.954, 11.526], [0.962, 0.732, 5.201], [2.709, 2.952, 14.142], [3.622, 0.056, 10.102], [4.268, 9.748, 13.511], [9.45, 2.54, 5.449], [2.49, 1.681, 6.938], [4.172, 4.736, 16.854], [7.912, 9.303, 5.726], [5.144, 10.363, 10.803], [6.151, 9.518, 9.846], [9.066, 6.73, 6.44], [6.471, 6.17, 11.502], [4.341, 6.862, 6.736], [4.889, 5.607, 5.831], [2.27, 2.294, 15.564], [9.337, 5.275, 5.758], [9.696, 3.739, 9.023], [5.243, 1.542, 10.909], [0.046, 7.358, 6.77], [9.795, 6.222, 12.343], [9.147, 4.613, 10.214], [7.828, 9.237, 7.36], [9.403, 10.058, 21.09], [3.969, 6.414, 18.902], [1.807, 3.671, 16.384], [0.016, 1.308, 20.81], [6.734, 8.308, 22.181], [5.583, 3.058, 22.62], [4.144, 3.056, 21.1], [2.775, 10.049, 22.563], [0.603, 0.847, 12.56], [0.331, 6.558, 22.626], [1.138, 9.184, 14.266], [5.584, 6.561, 22.62], [8.726, 7.518, 16.777], [6.099, 1.01, 17.366], [6.735, 4.808, 22.186], [2.774, 6.553, 22.574], [2.654, 10.086, 16.865], [0.016, 4.806, 20.814], [9.4, 3.058, 21.093], [5.296, 6.637, 17.361], [2.738, 1.306, 20.615], [5.264, 4.806, 20.804], [2.775, 3.048, 22.579], [2.934, 10.57, 12.993], [9.402, 6.558, 21.089], [9.181, 3.103, 18.993], [0.331, 3.055, 22.63], [2.13, 6.255, 16.678], [3.698, 3.021, 18.866], [0.201, 6.783, 15.148], [0.915, 1.469, 18.223], [5.401, 3.013, 16.878], [0.011, 6.406, 17.126], [9.307, 6.548, 18.97], [4.764, 9.881, 16.856], [5.265, 8.304, 20.795], [4.146, 6.554, 21.1], [2.741, 8.294, 20.614], [8.022, 3.062, 22.558], [7.956, 8.184, 18.446], [4.882, 10.275, 14.871], [6.64, 5.155, 16.687], [1.483, 8.303, 22.199], [1.482, 4.803, 22.206], [7.991, 4.808, 20.601], [4.118, 10.213, 18.939], [7.042, 4.849, 14.583], [7.991, 1.312, 20.601], [6.732, 1.309, 22.184], [9.27, 4.711, 16.838], [-0.044, 3.098, 17.353], [8.022, 10.059, 22.551], [2.775, 4.852, 18.403], [8.572, 3.672, 14.019], [7.802, 1.426, 18.44], [2.739, 4.796, 20.622], [0.332, 10.056, 22.627], [4.148, 10.054, 21.092], [9.282, 8.75, 12.846], [1.484, 1.304, 22.202], [9.024, 1.686, 16.918], [0.019, 8.309, 20.805], [7.897, 4.891, 18.403], [5.584, 10.058, 22.613], [8.023, 6.562, 22.553], [8.821, 10.077, 18.74], [7.993, 8.306, 20.598], [6.223, 8.607, 17.535], [6.715, 6.508, 18.826], [5.262, 1.308, 20.798], [9.173, 8.018, 14.757], [2.823, 1.17, 18.46], [0.655, 3.913, 12.227], [2.92, 5.038, 15.227], [1.251, 5.748, 11.853], [1.877, 8.493, 18.764], [7.703, 6.729, 14.448], [2.13, 8.292, 15.821], [6.707, 3.223, 18.445], [0.89, 1.494, 15.583], [0.816, 4.788, 18.366], [5.974, 3.148, 15.093], [1.792, 2.351, 12.397], [9.059, 4.311, 12.21], [7.45, 7.434, 11.583], [-0.092, 10.493, 16.734], [3.787, 8.19, 13.698], [3.577, 1.878, 16.5], [9.087, 9.923, 15.457], [8.726, 1.457, 14.434]]}, "run_times": ["melt and quench of 2 cells with the learned potential PET-MAD, 64 runs (162 atoms): 1,986 to 4,595 s each on 4 vCPUs (AMD EPYC, Intel Xeon).", "r²SCAN relaxation, 125 runs (162 atoms): 136 to 668 s each on 16 vCPUs (AMD EPYC, Intel Xeon).", "HSE06 single point, 4 runs (162 atoms): 524 to 683 s each on 16 vCPUs (AMD EPYC)."]}